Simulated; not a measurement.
{"formula": "TiCo2Al3", "space_group": "P4/mmm", "property": "orbital make-up of the electronic states", "method": {"name": "r²SCAN, with Löwdin's projections of the states", "program": "our DFT code", "known_error": "In our tests on 61 crystals, our DFT code and VASP agreed within 0.05 eV on a centre and 1 point on a share nine times in ten, but another choice of orbitals often changes a share by 10 to 60% of itself, and typically moves a centre by 0.1 eV, or by 0.3 for an early metal's d and 0.7 for a metal's p."}, "notes": ["Our DFT code projects the states on free atoms' orbitals, made orthogonal by Löwdin's method, and our own script averages over energy, so counts and shares are approximate.", "A shell's centre is the mean energy of the middle 80% of its filled states, over all its element's atoms, and its marks are the means around their 10% and 90% points. Its count includes its share of the bonds, so a formally empty shell has one too.", "Energies are from the Fermi level, and states are counted down to −12 eV, or −17 for Ti 3d and Al 3p. A shell may have gaps between its marks, so its centre is a mean and needn't be a level. Weight in a distant band can pull a mark far out, and the centre too.", "Densities of states are of both spins, and are converged to about 5%, except beside narrow peaks and in dips. Those at the Fermi level are averaged over about 0.1 eV, so beside a steep edge they take in its tail.", "The rest of the states lies in shells that aren't named, such as most elements' outer s, or in no orbital, as between the atoms. Most metals' empty p shells aren't projected on, so their neighbours' counts and shares take in part of that weight.", "The remaining notes are on the crystal's structure and ground state.", "r²SCAN puts the magnetic metals Cr, Fe and Co too low in energy beside many of their compounds, so one that has been made can seem unstable, most of all where that element is among its competing phases.", "r²SCAN can give a metal moments that are too large, or that the real one lacks, and can choose the wrong order."], "caution": "The crystal's structure or ground state is in some doubt; see the notes after the results.", "structure": {"cell": {"a": 2.837, "c": 9.638}, "sites": [["Ti", "1a", 0, 0, 0], ["Co", "2g", 0, 0, 0.352], ["Al", "1d", 0.5, 0.5, 0.5], ["Al", "2h", 0.5, 0.5, 0.2065]], "relaxed_in": "r²SCAN", "starting_structure": "a calculated one from the Alexandria database"}, "values": {"filled_shells": {"Ti 3d": {"electrons_per_atom": 3.0, "centre_eV": -1.31, "lower_mark_eV": -3.8, "upper_mark_eV": -0.2}, "Co 3d": {"electrons_per_atom": 8.1, "centre_eV": -1.98, "lower_mark_eV": -3.9, "upper_mark_eV": -0.9}, "Al 3p": {"electrons_per_atom": 2.3, "centre_eV": -3.9, "lower_mark_eV": -7.8, "upper_mark_eV": -1.2}}, "states_at_the_fermi_level_per_eV_per_atom": 0.45, "mean_states_per_eV_per_atom_in_ranges_from_the_fermi_level": {"−1.5 to 0 eV": 1.02, "−0.3 to 0 eV": 0.47, "0 to 0.3 eV": 0.49, "0 to 1.5 eV": 0.48}, "shares_at_the_fermi_level_percent": {"Ti 3d": 44, "Co 3d": 32, "Al 3p": 16, "the rest": 8}, "states_at_the_fermi_level_per_eV_per_atom_of_its_element": {"Ti 3d": 1.18, "Co 3d": 0.43, "Al 3p": 0.15}}, "ground_state": {"method": "r²SCAN", "program": "our DFT code", "energy_above_hull_meV_per_atom": 40, "magnetic_order": "antiferromagnetic"}, "notes_on_the_results": {"notes": ["Within 1.5 eV of the Fermi level the density of states, per eV and atom and averaged over about 0.1 eV, is highest (2.01) at −1.40 eV. It stays above half of that from −1.93 to −0.88 eV, which reaches beyond those 1.5 eV. Within 1.5 eV of the Fermi level it is lowest (0.35) at +0.35 eV.", "The remaining notes are on the crystal's structure and ground state.", "In its magnetic order, a distortion strains the crystal by up to 0.8%, which is averaged out in the structure that is given."]}, "run_times": {"this_property": ["Our DFT code, r²SCAN single point with density of states (12 atoms, 588 k-points, 3,312-point k-mesh for the density of states, spin-polarised): 80 s on 16 vCPUs (AMD EPYC)."]}}